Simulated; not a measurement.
{"formula": "Ba8Ag2As", "space_group": "Cm", "property": "Bader charges", "method": {"name": "r²SCAN, with Bader's analysis of the density", "program": "our DFT code", "known_error": "In our tests on over 100 crystals, our DFT code's and VASP's mean charges of an element differed by 0.01 e in the median, and by about 0.3 e at most, in perchlorates, where our DFT code's match a calculation with all the electrons."}, "notes": ["Sites are numbered by element in the order of the structure's list, and are given only where an element's atoms differ by 0.05 e or more.", "A Bader charge is not an oxidation state: in a salt it's usually smaller, and in an alloy it also counts how the atoms share the space.", "Our own script averages the atoms' charges, and gives any maximum of the density on a bond between two like atoms of a non-metal or metalloid to those atoms.", "The remaining notes are on the crystal's structure and ground state.", "r²SCAN can give a metal moments that are too large, or that the real one lacks, and can choose the wrong order."], "caution": "Some of these results are doubtful; see the notes after them.", "structure": {"cell": {"a": 10.121, "b": 14.399, "c": 7.837, "beta": 108.15}, "sites": [["Ba", "2a", 0, 0, 0], ["Ba", "2a", 0.2888, 0, 0.604], ["Ba", "4b", 0.1386, 0.3105, 0.7856], ["Ba", "4b", 0.3425, 0.3679, 0.4233], ["Ba", "4b", 0.4323, 0.1354, 0.1966], ["Ag", "4b", 0.1425, 0.1783, 0.3179], ["As", "2a", 0.6153, 0, 0.5408]], "relaxed_in": "r²SCAN", "starting_structure": "a calculated one from the Alexandria database"}, "values": {"mean_charges_e": null}, "ground_state": {"method": "r²SCAN", "program": "our DFT code", "energy_above_hull_meV_per_atom": 69, "magnetic_order": "ferromagnetic", "kind_of_order_is_decided_in_this_method": false}, "notes_on_the_results": {"notes": ["A run for this analysis departs from the ground state's: a moment differs by 1.21 μB. So one of the two isn't converged, or they are in different states. For that reason its figures, which follow, don't count as the crystal's values.", "Bader charges, in e, as each element's mean: Ba +0.69, Ag −1.78 and As −1.99.", "Where an element's atoms differ, their charges by site are: Ba1 +0.73, Ba2 +0.95, Ba3 +0.69, Ba4 +0.57 and Ba5 +0.68.", "The atoms' regions have mean volumes, in Å³, of: Ba 48.0, Ag 55.4 and As 47.7.", "The remaining notes are on the crystal's structure and ground state.", "The magnetic order is undecided, since no order with opposed spins was tried."]}, "run_times": {"this_property": ["Our DFT code, r²SCAN single point with Bader charges (11 atoms, 160 k-points, spin-polarised): 15 min on 16 vCPUs (AMD EPYC)."]}}